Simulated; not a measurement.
{"property": "core-level binding energies and their shifts (XPS)", "surface": "hydroxylated monoclinic HfO₂(-111), with 2.3 terminal OH and 2.3 bridging OH per nm²", "species": "What this step leaves on the surface.", "step": "Co-reactant's ligand exchange, on hydroxylated monoclinic HfO₂(-111), with 2.3 terminal OH and 2.3 bridging OH per nm²: first ZnEt₂ binds at O–H and loses Et as C₂H₆; and in this step H₂O replaces the grafted group's Et with OH, releasing C₂H₆", "equation": "O–ZnEt* + H₂O → O–Zn(OH)* + C₂H₆", "notation": "A star marks what is bound to the surface. The atoms before a grafted atom count the surface's hydrogens that its ligands have taken, and it may be bonded to more. Et is ethyl.", "molecules": ["ZnEt₂, diethylzinc (DEZ)", "H₂O, water", "C₂H₆, ethane"], "structure_from": "r²SCAN+rVV10 in our DFT code relaxed it, after a search with a learned potential. In that functional the step's energy is -1.21 eV, where a negative one is downhill. That doesn't show that the step occurs, and the product may have lower forms.", "series": ["Core levels after a step on several surfaces: first ZnEt₂ binds at X–H and loses Et as C₂H₆; and in this step H₂O replaces the grafted group's Et with OH, releasing C₂H₆, changing the surface"], "slab": "The slab was cut from the bulk crystal, with 3 trilayers, of which the lowest is held. Water was split on it, at places that were sought with the learned potential PET-MAD and ranked in r²SCAN+rVV10. Its back has the same ending, which is held too. Here its cell has 79 O, 36 Hf, 12 H and Zn in all, on 1.31 nm², which makes 0.76 of the added species per nm². A terminal OH can lean over to bridge two Hf at almost no change of energy, so an adsorbate can move it. On the like face of ZrO₂ every OH is bridging.", "definition": "A binding energy is the energy that takes one electron out of that atom's core shell, with the other electrons relaxed and the nuclei held, as in the main line of an X-ray photoelectron spectrum (XPS). It counts from the clean face's vacuum level, with the substrate's own lines held where they are on the clean face, as spectra are aligned in practice. A measured spectrum counts from the sample's Fermi level, and so lies several eV lower, so it's the distances between the lines here, the substrate's included, that compare with one. A shift is this line less the other, so that a positive one is a higher binding energy. Its initial-state part is the change in the depth of the shell's Kohn–Sham level without a hole, and its final-state part is the rest, which is negative where the hole is better screened. Satellites, multiplets and vibrations are left out.", "method": "Plane-wave PAW DFT in VASP 6.6.1, in r²SCAN, HSE06 and PBEsol, all on that one structure, with a cutoff of 450 eV, real-space projectors, Gaussian smearing of 0.05 eV, the Γ point, and the Coulomb kernel cut off across the vacuum. The PAW files are O, Hf_sv_GW, H and Zn. Each energy is the difference of two self-consistent total energies, with and without the hole (ΔSCF). The hole is spherical and has no spin, and the rest of the core is frozen. The runs have no spin. The electron leaves the slab. Our own classical correction turns the thin slab, with a hole in every cell, into a thick solid with one hole. It treats the hole as a charge in a layered dielectric (after Komsa and Pasquarello, Phys. Rev. Lett. 110, 095505, 2013), whose permittivity is the slab's own answer to a field in r²SCAN. With a hole the bands' fillings are held, with few or no empty bands, so VASP's warnings of too few bands and of their order are expected. The energy is minimised until a step gains under 3 meV, or for at most 16 steps (twice, if those still gain over 30), in PBEsol from the ground state's orbitals, and then in each other functional from the last one's. That aims at the state which grows out of the ground state, though where the hole pulls an empty level down, electrons can drift into it. Charges are Bader's, from critic2, and count the hole's own. They're only a rough guide to a shift, since a hole makes its atom's basin swell, and the border between two atoms of one element moves easily. So a species' gain of Bader electrons overstates what the hole draws from the slab, most of all where its atom is bonded to the surface. A bond here is a distance within about 0.4 Å of the sum of two covalent radii.", "scale": "The calculation gives only differences, so each functional is made to match one measured line of each element, which no shift depends on: Zn 2p3/2 at 1021.8 eV from the Fermi level in zinc (as given by the X-Ray Data Booklet), with HSE06 made to match r²SCAN on ZnMe2 gas instead; O 1s at 539.9 eV in H2O gas (as given by Ozaki et al., 2016); Hf 4f7/2 at 14.2 eV from the Fermi level in hafnium (as given by the X-Ray Data Booklet), with HSE06 made to match r²SCAN on HfCl4 gas instead. ", "known_errors": "Our lab check was on OH, water and small molecules on oxides, half of them on TiO₂. r²SCAN missed 14 measured shifts between two lines of one element in one sample by 0.30 eV on average, or 11% of their mean size (HSE06 by 0.31 eV and PBEsol by 0.29 eV), and by 1.1 at most, and had the right sign in 14 of the 14 of 0.2 eV or more. It missed 4 distances between lines of unlike elements by 0.34 eV on average, or 0.16% (HSE06 by 0.26 eV and PBEsol by 0.53 eV), and by 0.5 at most. That met our own marks. It had no case like this one, with such a species on this sort of substrate, so these values' errors may be larger. A transition metal's own line in a compound is less sure: r²SCAN missed 6 measured shifts of Ti, Cr, Fe and Co between gases by 0.45 eV on average, or 18% (HSE06 by 0.30 eV). The scale of Zn and Hf is set in a metallic crystal, and carries over to other materials less well. On such scales r²SCAN's binding energies of gases were off from measurements by -0.1 to +0.1 eV for Sn, -1.2 to -0.3 eV for Ti, -1.1 to -0.3 eV for Cr, +0.3 to +0.4 eV for Fe and +0.2 to +0.9 eV for Co (at most 0.3%), and no other element was tested. A distance between such a line and another element's has that error too, and shifts between like compounds should be surer. On the molecules by which we chose the PAW files, r²SCAN's shifts differed on average from those of all-electron PySCF, whose whole core relaxes, by 0.14 eV for Zn (6%; 3 molecules; 0.29 eV in the final-state part alone), 0.03 eV for O (2%; 8 molecules; 0.05 eV in the final-state part alone) and 0.04 eV for Hf (2%; 3 molecules; 0.25 eV in the final-state part alone). In tests on a few insulators and semiconductors, a line moved by 0.03 eV on average and 0.16 at most with the holes twice as far apart, at the same coverage (21 holes, in PBEsol); by 0.03 eV on average and 0.10 at most with a thicker slab (9 holes, in PBEsol); by 0.01 eV on average and 0.08 at most with a finer k-mesh (15 holes, in PBEsol); by 0.03 eV on average and 0.13 at most with a cutoff of 600 eV and exact projectors (9 holes, in r²SCAN). Between our thin slabs of one compound, the distance of the substrate's own lines from each other varies by up to about 0.4 eV (0.7 in SrTiO₃). No shift of a surface species from a free molecule was checked against measurements, and such a one also has the error of the face's vacuum level. The lines are for this coverage, and include the field of the species in the other cells. In three PBEsol tests outside metals, a quarter of the coverage moved a line by 0.14 to 0.37 eV, or 14 to 27% of the species' change to the vacuum level. A line also depends on its structure: bonds 0.02 Å shorter moved one molecule's Hf 4f by 0.22 eV.", "substrate": {"about": "Its own lines are of a hole on one atom near the clean slab's middle, which is only 5 Å under its outermost atoms, moved by their initial-state shifts to the mean of that element's atoms there.", "binding_energy_eV": {"Hf 4f7/2": {"r²SCAN": 21.33, "HSE06": 21.31, "PBEsol": 20.97}, "O 1s": {"r²SCAN": 535.2, "HSE06": 535.2, "PBEsol": 535.35}}, "standard_deviation_of_those_atoms'_levels_in_r²SCAN_eV": {"Hf": 0.05, "O": 0.21}, "electronic_permittivity_in_the_slab's_middle_in_r²SCAN": 4.5, "change_of_the_vacuum_level_from_the_clean_face's_in_r²SCAN_eV": -0.34}, "lines": [{"line": "Zn 2p3/2", "atom": "Zn1", "which_is": "Zn in HOZn, bonded to O, and to 2 O of the surface", "atoms_like_it_with_itself": 1, "bond_lengths_ang": {"O": [1.91], "surface O": [1.86, 1.9]}, "height_over_the_clean_face's_outermost_heavy_atom_ang": 0.4, "binding_energy_eV": {"r²SCAN": 1027.51, "HSE06": 1027.65, "PBEsol": 1027.4}, "shifts": [{"from": "free ZnEt2's Zn bonded to 2 C", "eV": {"r²SCAN": -0.91, "HSE06": -0.75, "PBEsol": -0.97}, "initial-state_part_in_r²SCAN_eV": -0.27, "final-state_part_in_r²SCAN_eV": -0.64}], "in_r²SCAN": {"bader_charge_without_and_with_the_hole_e": [1.29, 1.88], "species'_gain_of_bader_electrons_with_the_hole": 0.34, "correction_for_the_hole's_images_already_included_eV": 2.47}}, {"line": "O 1s", "atom": "O2", "which_is": "O in HOZn, bonded to H and Zn, and to Hf of the surface", "atoms_like_it_with_itself": 1, "bond_lengths_ang": {"H": [0.96], "Zn": [1.91], "surface Hf": [2.22]}, "height_over_the_clean_face's_outermost_heavy_atom_ang": 0.6, "binding_energy_eV": {"r²SCAN": 536.82, "HSE06": 536.81, "PBEsol": 536.86}, "shifts": [{"from": "the substrate's own line", "eV": {"r²SCAN": 1.61, "HSE06": 1.61, "PBEsol": 1.51}, "initial-state_part_in_r²SCAN_eV": 0.51, "final-state_part_in_r²SCAN_eV": 1.1}, {"from": "free H2O's O bonded to 2 H", "eV": {"r²SCAN": -3.08, "HSE06": -3.09, "PBEsol": -3.04}, "initial-state_part_in_r²SCAN_eV": 0.15, "final-state_part_in_r²SCAN_eV": -3.23}], "in_r²SCAN": {"bader_charge_without_and_with_the_hole_e": [-1.28, -0.84], "species'_gain_of_bader_electrons_with_the_hole": 0.29, "correction_for_the_hole's_images_already_included_eV": 2.54}}, {"line": "O 1s", "atom": "O3", "which_is": "surface O bonded to H and Hf, and to Zn of the species", "atoms_like_it_with_itself": 1, "bond_lengths_ang": {"H": [0.96], "Hf": [2.21], "species Zn": [1.86]}, "height_over_the_clean_face's_outermost_heavy_atom_ang": 0.2, "binding_energy_eV": {"r²SCAN": 537.42, "HSE06": 537.42, "PBEsol": 537.43}, "shifts": [{"from": "the substrate's own line", "eV": {"r²SCAN": 2.22, "HSE06": 2.23, "PBEsol": 2.08}, "initial-state_part_in_r²SCAN_eV": 1.12, "final-state_part_in_r²SCAN_eV": 1.1}], "in_r²SCAN": {"bader_charge_without_and_with_the_hole_e": [-1.31, -0.85], "correction_for_the_hole's_images_already_included_eV": 2.47}}, {"line": "Hf 4f7/2", "atom": "Hf4", "which_is": "surface Hf bonded to 6 O, and to O of the species", "atoms_like_it_with_itself": 1, "bond_lengths_ang": {"O": [2.06, 2.12, 2.15, 2.16, 2.16, 2.3], "species O": [2.22]}, "height_over_the_clean_face's_outermost_heavy_atom_ang": -1.5, "binding_energy_eV": {"r²SCAN": 21.46, "HSE06": 21.45, "PBEsol": 21.1}, "shifts": [{"from": "the substrate's own line", "eV": {"r²SCAN": 0.13, "HSE06": 0.14, "PBEsol": 0.13}, "initial-state_part_in_r²SCAN_eV": 0.01, "final-state_part_in_r²SCAN_eV": 0.12}], "in_r²SCAN": {"bader_charge_without_and_with_the_hole_e": [2.66, 2.8], "correction_for_the_hole's_images_already_included_eV": 2.28}}, {"line": "O 1s", "atom": "O5", "which_is": "surface O bonded to 2 Hf, and to Zn of the species", "atoms_like_it_with_itself": 1, "bond_lengths_ang": {"Hf": [1.99, 2.15], "species Zn": [1.9]}, "height_over_the_clean_face's_outermost_heavy_atom_ang": -0.7, "binding_energy_eV": {"r²SCAN": 534.71, "HSE06": 534.68, "PBEsol": 534.89}, "shifts": [{"from": "the substrate's own line", "eV": {"r²SCAN": -0.5, "HSE06": -0.52, "PBEsol": -0.46}, "initial-state_part_in_r²SCAN_eV": -0.68, "final-state_part_in_r²SCAN_eV": 0.18}], "in_r²SCAN": {"bader_charge_without_and_with_the_hole_e": [-1.26, -0.76], "correction_for_the_hole's_images_already_included_eV": 2.34}}], "agreement_of_the_functionals": {"shifts_whose_sign_they_agree_on": 6, "shifts_whose_sign_they_disagree_on": 0, "their_mean_span": "0.10 eV, or 7% of the shifts' mean size"}, "clean_face's_top_atoms'_binding_energies_in_r²SCAN_eV": ["O bonded to H and Hf, 0.0 Å deep: 535.96", "Hf bonded to 7 O, 1.9 Å deep: 21.28", "Hf bonded to 7 O, 2.2 Å deep: 21.59", "O bonded to H and 2 Hf, 0.6 Å deep: 536.22", "O bonded to 3 Hf, 1.3 Å deep: 534.75", "O bonded to 3 Hf, 1.2 Å deep: 535.15", "Hf bonded to 6 O, 1.9 Å deep: 21.52", "O bonded to 4 Hf, 2.8 Å deep: 535.51", "O bonded to 3 Hf, 2.0 Å deep: 534.75", "O bonded to 3 Hf, 1.7 Å deep: 535.11", "O bonded to 3 Hf, 3.2 Å deep: 535.19"], "structure": {"about": "In Å, with z along the outward normal. The atoms with lines are numbered, and the rest of the species and the slab's nearest atoms follow.", "cell_ang": [[11.87, 0.0, 0.0], [-4.945, 11.033, 0.0], [0.0, 0.0, 22.0]], "atoms": ["Zn1 0.00 0.00 0.00", "O2 -1.87 -0.32 0.23", "O3 1.34 1.28 -0.20", "Hf4 -1.87 -0.73 -1.95", "O5 -0.08 -1.56 -1.09", "H -2.44 0.44 0.39", "H 2.23 1.09 0.11", "Hf 0.87 -2.44 -2.60", "O -0.84 -1.54 -3.54", "O -2.79 -2.62 -1.76", "O -3.63 -0.62 -3.19", "O -0.53 0.96 -2.09", "Hf 1.45 1.50 -2.40", "O -2.95 1.27 -1.61", "O 3.46 1.11 -1.71", "O -0.34 -4.08 -2.20", "O 1.87 -0.46 -3.04", "O 2.72 -2.48 -1.57", "O 0.34 3.33 -2.19", "Hf -4.86 -2.22 -2.35", "H -4.36 -2.79 0.13", "Hf -4.71 1.22 -2.65", "Hf -1.69 2.77 -2.33"]}, "run_times": ["the ground state of a slab in VASP, in PBEsol and then r²SCAN and then HSE06, with its answer to a field (128 atoms): 2,727 s on 16 vCPUs (AMD EPYC).", "a core hole of a slab in VASP, in PBEsol and then r²SCAN and then HSE06, 5 runs (128 atoms): 1,834 to 2,800 s each on 16 vCPUs (AMD EPYC, Intel Xeon)."]}